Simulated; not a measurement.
{"formula": "Ba4CaCu2V4F28", "space_group": "C2", "property": "refractive index and optical absorption", "method": {"name": "r²SCAN+U by independent particles, moved to HSE06's gap, without excitons, local fields, phonons or spin–orbit coupling", "program": "dft", "known_error": "We have no test on magnets, and in our tests on 54 other crystals with direct gaps over 1.2 eV, it missed the refractive index measured below the gap by 3% on average."}, "notes": ["HSE06 can hold up moments and open a false gap in a compound that is really a metal, as many with one d electron or a mixed valence are.", "The onsets share the error of HSE06's gap. In our tests on 44 magnetic insulators of 3d metals, HSE06 missed the measured gap, mostly an edge of absorption, by 0.7 eV on average, and was usually too wide.", "Coordinates of k are in the reciprocal axes of the conventional cell.", "The remaining notes are on the crystal's structure and ground state.", "r²SCAN+U can choose the wrong magnetic order, or give one to a crystal that really has none."], "caution": "Some of these results are doubtful; see the notes after them.", "structure": {"cell": {"a": 13.881, "b": 5.339, "c": 14.839, "beta": 92.15}, "sites": [["Ba", "4c", 0.1841, 0, 0.371], ["Ba", "4c", 0.1871, 0.1314, 0.8724], ["Ca", "2a", 0, 0.6378, 0], ["Cu", "4c", 0.0072, 0.5559, 0.2527], ["V", "4c", 0.1219, 0.0295, 0.6288], ["V", "4c", 0.1227, 0.0803, 0.1235], ["F", "4c", 0.0037, 0.1158, 0.5948], ["F", "4c", 0.0068, -0.0137, 0.9058], ["F", "4c", 0.0488, 0.4958, 0.8632], ["F", "4c", 0.068, 0.6229, 0.3618], ["F", "4c", 0.0866, 0.2594, 0.2347], ["F", "4c", 0.0753, 0.8569, 0.7315], ["F", "4c", 0.1214, 0.3544, 0.0398], ["F", "4c", 0.1408, 0.7481, 0.5641], ["F", "4c", 0.1413, 0.7927, 0.2003], ["F", "4c", 0.1324, 0.3237, 0.7025], ["F", "4c", 0.16, 0.8561, 0.0233], ["F", "4c", 0.1799, 0.2082, 0.537], ["F", "4c", 0.2432, 0.9709, 0.6811], ["F", "4c", 0.2453, 0.6491, 0.8483]], "relaxed_in": "r²SCAN+U (U = 1 eV on V)", "starting_structure": "a calculated one from the Materials Project"}, "values": {"refractive_index_at_long_wavelengths": 1.6, "electronic_permittivity": 2.57, "refractive_index_at_589_nm": 1.63, "refractive_index_at_589_nm_by_polarisation": {"at 43° from c": 1.55, "along b": 1.66, "at 41° from a": 1.68}, "birefringence_at_long_wavelengths": 0.014, "birefringence_at_589_nm": 0.125, "abbe_number": null, "onset_of_direct_absorption_at_1_per_μm_eV": 2.04, "onset_above_band_gap_eV": 0.01, "onset_of_direct_absorption_at_10_per_μm_eV": 2.71, "direct_absorption_at_589_nm_per_μm": 1.0, "efficiency_of_an_ideal_solar_cell_0.5_μm_thick_by_direct_absorption_percent": 9.6}, "ground_state": {"method": "r²SCAN+U", "program": "dft", "energy_above_hull_meV_per_atom": 23, "magnetic_order": "ferrimagnetic", "kind_of_order_is_decided_in_this_method": false}, "notes_on_the_results": {"notes": ["Every transition is moved up by 1.46 eV, which makes the least direct gap 2.03 eV, as in HSE06. That is also its band gap.", "The transition across r²SCAN+U's least direct gap, at the zone-boundary point k = (1, 0, 0), is forbidden or nearly so: its Kane energy 2|p|²/m is under 0.01 eV. No transition at that point up to 3.0 eV higher has a mean Kane energy of 1 eV.", "Some polarisation reaches 1 per μm at 2.03 eV, and each has done so by 2.25 eV. But they don't all reach it at once until 5.68 eV.", "Up to 9 eV, the mean ε₂, smoothed by 0.1 eV, has peaks of 0.78 at 2.7 eV, 0.21 at 3.7 eV, 1.3 at 6.6 eV and 1.1 at 7.4 eV.", "Light of 589 nm lies above the direct gap, so the index there is the real part of a complex one, which we haven't tested and which can change fast with the wavelength. The mean index rises by 0.0767 from 656 to 486 nm, for an Abbe number of 8.2, which doesn't count, since the crystal absorbs at or near those wavelengths.", "Sunlight (AM1.5G) offers 13.9 mA/cm² above the band gap of 2.03 eV, of which a film 500 nm thick on a mirror, with no reflection at its front, absorbs 6.1. With only the radiative loss of a perfect absorber with that gap, a film's efficiency would be 9.6%. That is as uncertain as the absorption near the edge.", "The shift exceeds the gap that it corrects, so the strength of the absorption near the edge is uncertain. Where that absorption is strong, the index is uncertain too, even at long wavelengths. In a magnet one shift for all transitions is crude, and those within an ion's own shell, which colour many such crystals, are missing.", "The remaining notes are on the crystal's structure and ground state.", "The crystal's relaxation moved far from the starting structure.", "The magnetic order is undecided, since the lowest states are too close to rank with confidence.", "The crystal has moments on Cu, which has no U, and in our tests on such compounds the gap in r²SCAN+U was typically a third of HSE06's."]}, "run_times": {"this_property": ["HSE06 single point with band energies (39 atoms, 15 k-points, bands at 5 k-points, spin-polarised): 89 s on 32 vCPUs (AMD EPYC).", "r²SCAN+U single point with independent-particle optics (39 atoms, 80 k-points, 40-point k-mesh for the optics, 332 bands, k·p interpolation between the k-points, spin-polarised): 4.1 min on 16 vCPUs (AMD EPYC).", "r²SCAN+U single point with independent-particle optics (39 atoms, 80 k-points, 1 k-point for the optics, 95 empty bands, spin-polarised): 6.8 min on 16 vCPUs (AMD EPYC).", "Together these used 3.7 vCPU-hours."]}}